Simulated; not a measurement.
{"formula": "Sr3NiGa2", "space_group": "Pnma", "property": "electric field gradients and quadrupole couplings", "method": {"name": "r²SCAN", "program": "our DFT code", "known_error": "In our tests on 74 crystals, 83 quadrupole couplings of various elements lay typically 10% from the measured ones, and within 25% four times in five, though small ones can be far off."}, "notes": ["The gradients are for atoms at rest. Vzz is the tensor's principal value of largest size. A coupling is the size of eQVzz/h, for the isotope's tabulated quadrupole moment Q (Stone, IAEA, INDC(NDS)-0833, 2021). A site's number counts its element's sites in the structure's order.", "The gradient at Ni is less sure than the known error says. In our repeats of gradients over 0.3 × 10²¹ V/m² that passed our other checks, our DFT code's and VASP's sizes differed by over a quarter at 17 of 48 sites of Ni and 12 of 44 of Ir, against 4% of all others."], "caution": "Some of these results are doubtful; see the notes after them.", "values": {"sites": {"Sr1": {"Vzz_1e21_V_per_m2": -4.75, "asymmetry": 0.57, "isotope": "87Sr", "quadrupole_coupling_size_MHz": 35.0, "highest_NQR_line_MHz": 5.68}, "Sr2": {"Vzz_1e21_V_per_m2": -3.47, "asymmetry": 0.65, "isotope": "87Sr", "quadrupole_coupling_size_MHz": 25.6, "highest_NQR_line_MHz": 4.12}, "Sr3": {"Vzz_1e21_V_per_m2": 7.67, "asymmetry": 0.56, "isotope": "87Sr", "quadrupole_coupling_size_MHz": 56.6, "highest_NQR_line_MHz": 9.19}, "Ni": {"Vzz_1e21_V_per_m2": -2.39, "asymmetry": 0.88, "isotope": "61Ni", "quadrupole_coupling_size_MHz": 9.36, "highest_NQR_line_MHz": 5.25}, "Ga1": {"Vzz_1e21_V_per_m2": -4.19, "asymmetry": 0.57, "Vzz_axis": "towards a neighbouring Ni", "isotope": "69Ga", "quadrupole_coupling_size_MHz": 17.3, "highest_NQR_line_MHz": 9.11}, "Ga2": {"Vzz_1e21_V_per_m2": -9.81, "asymmetry": 0.47, "Vzz_axis": "along b", "isotope": "69Ga", "quadrupole_coupling_size_MHz": 40.6, "highest_NQR_line_MHz": 21.0}}}, "structure": {"cell": {"a": 12.389, "b": 4.479, "c": 12.936}, "sites": [["Sr", "4c", 0.0719, 0.25, 0.121], ["Sr", "4c", 0.1975, 0.25, 0.7978], ["Sr", "4c", 0.3937, 0.25, 0.057], ["Ni", "4c", 0.123, 0.25, 0.3585], ["Ga", "4c", 0.275, 0.25, 0.4754], ["Ga", "4c", 0.4463, 0.25, 0.816]], "relaxed_in": "r²SCAN", "starting_structure": "a calculated one from the Alexandria database"}, "ground_state": {"method": "r²SCAN", "program": "our DFT code", "energy_above_hull_meV_per_atom": 68, "magnetic_order": "none"}, "notes_on_the_results": {"notes": ["By Löwdin's projections, Ga1's p orbital along the axis of Vzz holds 0.81 electrons, and the two across it 0.82 each on average; Ga2's p orbital along the axis of Vzz holds 0.94 electrons, and the two across it 0.80 each on average. These counts move charge from anions to cations, so they compare only between sites with like neighbours, and to about 0.03 electron. In our tests an imbalance of under 0.2 electron followed the gradient poorly.", "At Sr1, Sr2, Sr3 and Ni, a coarser mesh of k-points may change the gradient by up to a quarter, or by 0.04 × 10²¹ V/m² where it is small.", "Where the asymmetry is near 1, Vzz's sign and axis say little."]}, "run_times": {"this_property": ["Our DFT code, r²SCAN single point with electric field gradients, 2 runs (24 atoms): 47 s (126 k-points) and 88 s (264 k-points) on 16 vCPUs (Intel Xeon).", "Our DFT code, r²SCAN single point (24 atoms, 126 k-points): 1.8 min on 16 vCPUs (Intel Xeon).", "Together these used 64 vCPU-minutes."]}}